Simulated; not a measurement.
{"subject": "cubic SrTiO₃ with H on 4.17% of the O sites (2.1×10²¹ cm⁻³)", "series": ["Dopants on 4.17% of the O sites of cubic SrTiO₃ (2.1×10²¹ cm⁻³)", "H on O in cubic SrTiO₃"], "host": {"name": "cubic SrTiO₃", "space_group": "Pm-3m", "conventional_vectors_ang": {"a": [3.907, 0.0, 0.0], "b": [0.0, 3.907, 0.0], "c": [0.0, 0.0, 3.907]}, "about": "Its lattice was relaxed beforehand in our DFT code, with r²SCAN. It's kept cubic, as at room temperature, though its octahedra would turn at 0 K.", "conduction_edge_at": "Γ", "valence_edge_at": "R"}, "cell": {"about": "One neutral dopant in a periodic cell with the undoped lattice, so the dopants form an ordered array, all of them substitutional, with no pairs, clusters or compensating defects. It doesn't show whether so much can be dissolved, or how much of it would be active in a real sample. In particular, one neutral dopant can't form a negative DX centre by taking another's electron.", "formula": "Sr8Ti8O23H", "nearest_dopants_apart_ang": 7.8, "vectors_ang": [[7.813, 0.0, 0.0], [0.0, 7.813, 0.0], [0.0, 0.0, 7.813]]}, "structure": {"method": "r²SCAN in VASP 6.6.1 (our patched build), on a k-mesh of 4×4×4, shifted off Γ, with our own optimiser. PBEsol first relaxed 6 starts with no symmetry in a cell of 80 atoms: the dopant on its site, with its neighbours moved out or in, with a bond broken in either of two ways, and shaken. r²SCAN then relaxed the lowest few there, each with the symmetry that it nearly had, and the best once more with no symmetry and a bond stretched. The lowest, and up to three others that might be lower at this concentration, were then relaxed in this cell. A form with less symmetry is taken only if it's lower by about 0.03 eV. In r²SCAN, a dopant whose valence differs from the replaced atom's began with a moment, and unless one is given lost it, or was lower without it. A hybrid's own relaxation, which wasn't run, might trap a carrier that this leaves free.", "site": "O site, beside 2 Ti", "point_group": "4/mmm", "keeps_the_site's_symmetry": true, "dopant's_move_ang": 0.0, "bonds_ang": ["Ti 2.015", "Ti 2.015"], "the_replaced_atom's_bonds_ang": ["Ti 1.953", "Ti 1.953"], "atoms_near_the_dopant_ang": ["H 0.000 0.000 0.000", "Ti 2.015 0.000 0.000", "Ti -2.015 0.000 0.000", "O 1.891 -1.928 0.000", "O 1.891 0.000 -1.928", "O 1.891 0.000 1.928", "O 1.891 1.928 0.000", "O -1.891 -1.928 0.000", "O -1.891 0.000 -1.928", "O -1.891 0.000 1.928", "O -1.891 1.928 0.000", "Sr 0.000 -1.986 -1.986", "Sr 0.000 -1.986 1.986", "Sr 0.000 1.986 -1.986", "Sr 0.000 1.986 1.986"]}, "lattice_strain": {"method": "r²SCAN in VASP 6.6.1 (our patched build): the doped cell's stress, less the undoped cell's and corrected for the plane waves' cutoff and the forces left on its atoms, over the host's stiffness. This is the strain that would free the cell, to first order, averaged over the dopant's orientations. It includes the free carriers' own effect. The bands below are at the undoped lattice, and the gap's further change is the undoped host's under this strain, in r²SCAN.", "known_error": "Against measured lattices, for 17 dopants in Si, Ge, diamond, GaAs, GaSb and two oxides, the median error in the strain over the dopants' density was 0.25 Å³, or 9%, with every sign right, which passed our check. In those oxides, Nb's in SrTiO₃ was 1% too large, and Sn's in In₂O₃ 37% too small. It has no layered host.", "mean_linear_strain_percent": 0.057, "linear_strain_over_the_dopants'_density_ang3": 0.27, "gap's_further_change_eV": -0.004}, "bands": {"method": "Each method is a self-consistent run in VASP 6.6.1 (our patched build) on the structure above, with a Gaussian smearing of 0.08 eV and no spin–orbit coupling. Our own script unfolds its orbitals by projecting them on the host's Bloch states. A doped cell's band edge is where most of the weight of the host's edge state has gone, so the dopant's own states may lie in the gap beyond it. Where the dopant splits degenerate states, an edge or valley is the mean of those that fold onto one k-point of the cell. Changes are from the same cell with no dopant, and an edge's own shift is against the mean potential at the cores of the host's atoms beyond the dopant's neighbours. A share on an atom is that of the weight within all the atoms' spheres. Carriers count as free where over half of their orbital (or 35%, if that gives a whole number of them) lies on the host's few states nearest the edge, or nearly all on its nearest dozen, and the edge itself holds some. Two filled orbitals that share one such state evenly count as one. The plane waves reach 430 eV, with the PAW files H_GW, O_GW, Sr_sv and Ti_sv. The undoped host's Fermi surface for that many carriers comes from fine k-meshes of its primitive cell, in the same method, at 0 K, and gives the rigid bands' values. The unfolded band's shift and slope at 2 pairs of k-points then give the values with the dopant, and those with the same carriers in a uniform background in its place. Those points lie away from the array's Bragg planes, on HSE06's surface for the nearest of 0.5, 1, 2 or 3 carriers in the cell. An ordered array also slows an orbital just by mixing in the host's states that it folds nearby, as a random alloy wouldn't. So the slope is divided by that which the same mixture of up to 14 of the nearest would have in the rigid bands. The Fermi level and the edges keep the array's repulsion between those states, except among nearly level ones, whose mean is taken. The optical mass is ne²/ε₀ωp², with ωp unscreened, so a measured plasma edge lies lower by about √ε∞. It has no enhancement by phonons. None of these functionals has the carriers' dynamical screening, which narrows a real doped crystal's gap, and only the hybrid has part of their exchange. The array folds host states near the conduction edge onto each other, and the dopant's self-consistent potential mixes them. The scattering potential is the root-mean-square matrix element between those that first become nearly level, about 0.09 eV from the edge and 0.80 Å⁻¹ apart, times the cell's volume. Where a second band is nearly level at the same wavevector, the mean includes the element with it too, which may be zero by symmetry. In the Born approximation the rate of scattering between them goes as its square. It isn't a mobility, and says nothing of scattering between other states. It's left out where the dopant mixes them strongly with further levels.", "known_error": "The masses missed our check against measured plasma energies: for 10 pairs of host and dopant, HSE06's median error was 32%, and the meta-GGAs' 19 to 34%. In HSE06, Mo in In₂O₃ got no mass, and counts as a miss. P in Ge was within 1%, Sn in In₂O₃ about 10% too light, C in GaAs 45% too heavy, and Nb in SrTiO₃ 65% too light. Two labs' masses for Al in ZnO themselves differ by a factor of 1.8. The rise of the absorption edge, or of the Fermi level over the valence edge, missed our check: for 10 donors in oxides and GaN, HSE06's was always above the measured one, by a median of 0.24 eV, or 82%, and the meta-GGAs' by 0.23 to 0.29 eV. It had the right order in 39 of the 41 pairs of one lab's samples that differ by over 0.05 eV. The gap's narrowing by carriers missed our check: for Si in β-Ga₂O₃ and Zn in GaAs, HSE06 gave only about 12% of that inferred from measurements, and the meta-GGAs about 5%. In our tests on F in ZnO and Al in Si, a cutoff of 620 eV with finer grids moved the meta-GGAs' change of gap, Fermi level and mass by at most 1%. For Al in 54 atoms of Si, a finer k-mesh moved HSE06's by 3%, 1% and under 1%. The array's shape matters. For 147 dopants in two shapes of cell, scaled to one concentration, r²SCAN's change of gap differed by a median of 0.012 eV (28% of it), and for one in ten by over 0.04 eV, or more than its own size. Between two shapes of cell, for 120 donors and acceptors in r²SCAN, the dopant's effect on the Fermi level differed by a median of 0.006 eV (2% of its depth), and for one in ten by over 0.04 eV (9%). Its effect on the mass differed by under 4% of the mass for nine in ten.", "HSE06, a screened hybrid": {"k_mesh": "3×3×3, through Γ", "spin": "It was run without spin.", "outcome": "Each dopant gives 1 free electron to the host's conduction band, or 2.1×10²¹ cm⁻³.", "undoped_gap_eV": 3.307, "gap_change_eV": 0.221, "conduction_edge": {"shift_eV": 0.109, "weight_kept_percent": 99, "on_the_dopant_percent": 0.0}, "valence_edge": {"shift_eV": -0.112, "weight_kept_percent": 80, "on_the_dopant_percent": 0.0, "split_between": [{"shift_eV": -0.592, "weight_percent": 9}, {"shift_eV": -0.371, "weight_percent": 7}, {"shift_eV": -0.072, "weight_percent": 38}, {"shift_eV": -0.023, "weight_percent": 33}]}, "free_electrons": {"with_the_dopant": {"fermi_level_above_the_conduction_edge_eV": 0.242, "fermi_level_above_the_valence_edge_eV": 3.77, "optical_mass_in_electron_masses": 0.873, "unscreened_plasma_energy_eV": 1.82}, "undoped_in_a_uniform_background": {"gap_change_eV": 0.125, "fermi_level_above_the_conduction_edge_eV": 0.262, "optical_mass_in_electron_masses": 0.713, "unscreened_plasma_energy_eV": 2.01}, "undoped_with_rigid_bands": {"fermi_level_above_the_conduction_edge_eV": 0.242, "optical_mass_in_electron_masses": 0.727, "unscreened_plasma_energy_eV": 1.99, "states_at_the_fermi_level_per_eV_cm3": 1.5e+22}}, "band_at_the_fermi_surface": {"slope_over_the_undoped_band's": 0.83, "at_each_pair_of_k_points": [0.86, 0.82], "with_only_the_seven_nearest_put_down_to_the_array": 0.83, "with_the_array's_own_slowing": 0.83, "weight_kept_percent": 96, "on_the_dopant_percent": 0.0, "on_the_replaced_atom_when_undoped_percent": 0.1}, "scattering_potential_for_electrons_eV_ang3": 5.0}, "r²SCAN, a meta-GGA": {"k_mesh": "6×6×6, shifted off Γ", "spin": "It was run without spin.", "outcome": "Each dopant gives 1 free electron to the host's conduction band, or 2.1×10²¹ cm⁻³.", "undoped_gap_eV": 2.279, "gap_change_eV": 0.261, "conduction_edge": {"shift_eV": 0.162, "weight_kept_percent": 99, "on_the_dopant_percent": 0.0}, "valence_edge": {"shift_eV": -0.099, "weight_kept_percent": 79, "on_the_dopant_percent": 0.0, "split_between": [{"shift_eV": -0.573, "weight_percent": 8}, {"shift_eV": -0.359, "weight_percent": 8}, {"shift_eV": -0.073, "weight_percent": 38}, {"shift_eV": -0.01, "weight_percent": 33}]}, "free_electrons": {"with_the_dopant": {"fermi_level_above_the_conduction_edge_eV": 0.204, "fermi_level_above_the_valence_edge_eV": 2.744, "optical_mass_in_electron_masses": 0.972, "unscreened_plasma_energy_eV": 1.72}, "undoped_in_a_uniform_background": {"gap_change_eV": 0.177, "fermi_level_above_the_conduction_edge_eV": 0.227, "optical_mass_in_electron_masses": 0.789, "unscreened_plasma_energy_eV": 1.91}, "undoped_with_rigid_bands": {"fermi_level_above_the_conduction_edge_eV": 0.22, "optical_mass_in_electron_masses": 0.782, "unscreened_plasma_energy_eV": 1.92, "states_at_the_fermi_level_per_eV_cm3": 1.6e+22}, "rigid_bands'_change_with_spin_orbit_coupling": {"fermi_level's_depth_eV": 0.01, "optical_mass_percent": 0}}, "band_at_the_fermi_surface": {"slope_over_the_undoped_band's": 0.8, "at_each_pair_of_k_points": [0.83, 0.79], "with_only_the_seven_nearest_put_down_to_the_array": 0.8, "with_the_array's_own_slowing": 0.8, "weight_kept_percent": 96, "on_the_dopant_percent": 0.0, "on_the_replaced_atom_when_undoped_percent": 0.1}, "scattering_potential_for_electrons_eV_ang3": 5.0}, "TASK, a meta-GGA made for band gaps": {"k_mesh": "6×6×6, shifted off Γ", "spin": "It was run without spin.", "outcome": "Each dopant gives 1 free electron to the host's conduction band, or 2.1×10²¹ cm⁻³.", "undoped_gap_eV": 2.708, "gap_change_eV": 0.284, "conduction_edge": {"shift_eV": 0.181, "weight_kept_percent": 99, "on_the_dopant_percent": 0.0}, "valence_edge": {"shift_eV": -0.103, "weight_kept_percent": 80, "on_the_dopant_percent": 0.0, "split_between": [{"shift_eV": -0.559, "weight_percent": 9}, {"shift_eV": -0.071, "weight_percent": 37}, {"shift_eV": -0.012, "weight_percent": 33}]}, "free_electrons": {"with_the_dopant": {"fermi_level_above_the_conduction_edge_eV": 0.189, "fermi_level_above_the_valence_edge_eV": 3.181, "optical_mass_in_electron_masses": 1.01, "unscreened_plasma_energy_eV": 1.69}, "undoped_in_a_uniform_background": {"gap_change_eV": 0.203, "fermi_level_above_the_conduction_edge_eV": 0.21, "optical_mass_in_electron_masses": 0.805, "unscreened_plasma_energy_eV": 1.89}, "undoped_with_rigid_bands": {"fermi_level_above_the_conduction_edge_eV": 0.203, "optical_mass_in_electron_masses": 0.801, "unscreened_plasma_energy_eV": 1.9, "states_at_the_fermi_level_per_eV_cm3": 1.7e+22}}, "band_at_the_fermi_surface": {"slope_over_the_undoped_band's": 0.79, "at_each_pair_of_k_points": [0.83, 0.77], "with_only_the_seven_nearest_put_down_to_the_array": 0.79, "with_the_array's_own_slowing": 0.79, "weight_kept_percent": 97, "on_the_dopant_percent": 0.0, "on_the_replaced_atom_when_undoped_percent": 0.1}, "scattering_potential_for_electrons_eV_ang3": 6.0}, "LAK, a meta-GGA made for gaps and bonding": {"k_mesh": "6×6×6, shifted off Γ", "spin": "It was run without spin.", "outcome": "Each dopant gives 1 free electron to the host's conduction band, or 2.1×10²¹ cm⁻³.", "undoped_gap_eV": 2.488, "gap_change_eV": 0.24, "conduction_edge": {"shift_eV": 0.16, "weight_kept_percent": 99, "on_the_dopant_percent": 0.0}, "valence_edge": {"shift_eV": -0.08, "weight_kept_percent": 80, "on_the_dopant_percent": 0.0, "split_between": [{"shift_eV": -0.581, "weight_percent": 8}, {"shift_eV": -0.373, "weight_percent": 9}, {"shift_eV": -0.075, "weight_percent": 38}, {"shift_eV": -0.01, "weight_percent": 33}]}, "free_electrons": {"with_the_dopant": {"fermi_level_above_the_conduction_edge_eV": 0.197, "fermi_level_above_the_valence_edge_eV": 2.925, "optical_mass_in_electron_masses": 1.02, "unscreened_plasma_energy_eV": 1.69}, "undoped_in_a_uniform_background": {"gap_change_eV": 0.181, "fermi_level_above_the_conduction_edge_eV": 0.221, "optical_mass_in_electron_masses": 0.823, "unscreened_plasma_energy_eV": 1.87}, "undoped_with_rigid_bands": {"fermi_level_above_the_conduction_edge_eV": 0.214, "optical_mass_in_electron_masses": 0.817, "unscreened_plasma_energy_eV": 1.88, "states_at_the_fermi_level_per_eV_cm3": 1.7e+22}}, "band_at_the_fermi_surface": {"slope_over_the_undoped_band's": 0.8, "at_each_pair_of_k_points": [0.84, 0.78], "with_only_the_seven_nearest_put_down_to_the_array": 0.8, "with_the_array's_own_slowing": 0.8, "weight_kept_percent": 96, "on_the_dopant_percent": 0.0, "on_the_replaced_atom_when_undoped_percent": 0.1}, "scattering_potential_for_electrons_eV_ang3": 4.0}, "agreement": "The methods agree on the number of free carriers. At the undoped lattice the gap widens in HSE06, r²SCAN, TASK and LAK. Against the rigid bands', the optical mass rises in HSE06, r²SCAN, TASK and LAK."}, "run_times": ["PBEsol relaxation of a doped cell in VASP, 6 runs (80 atoms): 1,010 to 1,896 s each on 8 vCPUs (AMD EPYC, Intel Xeon).", "r²SCAN relaxation of a doped cell in VASP, 3 runs (80 atoms): 881 to 3,926 s each on 32 vCPUs (Intel Xeon).", "r²SCAN relaxation of a doped cell in VASP (40 atoms): 517 s on 8 vCPUs (AMD EPYC).", "r²SCAN bands of the doped cell in VASP (40 atoms): 399 s on 16 vCPUs (Intel Xeon).", "r²SCAN stress of the doped cell in VASP (40 atoms): 1,030 s on 16 vCPUs (Intel Xeon).", "r²SCAN stress of the undoped cell in VASP (40 atoms): 393 s on 16 vCPUs (AMD EPYC).", "r²SCAN bands of the undoped cell in VASP (40 atoms): 291 s on 16 vCPUs (AMD EPYC).", "r²SCAN bands of the undoped cell with carriers in a uniform background in VASP (40 atoms): 256 s on 16 vCPUs (AMD EPYC).", "TASK bands of the doped cell in VASP (40 atoms): 713 s on 16 vCPUs (AMD EPYC).", "TASK bands of the undoped cell in VASP (40 atoms): 344 s on 16 vCPUs (AMD EPYC).", "TASK bands of the undoped cell with carriers in a uniform background in VASP (40 atoms): 727 s on 16 vCPUs (AMD EPYC).", "LAK bands of the doped cell in VASP (40 atoms): 743 s on 16 vCPUs (Intel Xeon).", "LAK bands of the undoped cell in VASP (40 atoms): 421 s on 16 vCPUs (AMD EPYC).", "LAK bands of the undoped cell with carriers in a uniform background in VASP (40 atoms): 198 s on 16 vCPUs (AMD EPYC).", "HSE06 bands of the doped cell in VASP (40 atoms): 4,653 s on 32 vCPUs (Intel Xeon).", "HSE06 bands of the undoped cell in VASP (40 atoms): 2,588 s on 32 vCPUs (AMD EPYC).", "HSE06 bands of the undoped cell with carriers in a uniform background in VASP (40 atoms): 2,263 s on 32 vCPUs (Intel Xeon)."]}